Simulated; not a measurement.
{"formula": "Ba6PdPtAg2", "space_group": "P2_1/c", "property": "orbital make-up of the electronic states", "method": {"name": "r²SCAN, with Löwdin's projections of the states", "program": "our DFT code", "known_error": "In our tests on 61 crystals, our DFT code and VASP agreed within 0.05 eV on a centre and 1 point on a share nine times in ten, but another choice of orbitals often changes a share by 10 to 60% of itself, and typically moves a centre by 0.1 eV, or by 0.3 for an early metal's d and 0.7 for a metal's p."}, "notes": ["Our DFT code projects the states on free atoms' orbitals, made orthogonal by Löwdin's method, and our own script averages over energy, so counts and shares are approximate.", "A shell's centre is the mean energy of the middle 80% of its filled states, over all its element's atoms, and its marks are the means around their 10% and 90% points. Its count includes its share of the bonds, so a formally empty shell has one too.", "Energies are from the Fermi level, and states are counted down to −12 eV, or −17 for Ba 5p. A shell may have gaps between its marks, so its centre is a mean and needn't be a level. Weight in a distant band can pull a mark far out, and the centre too.", "Densities of states are of both spins, and are converged to about 5%, except beside narrow peaks and in dips. Those at the Fermi level are averaged over about 0.1 eV, so beside a steep edge they take in its tail.", "The rest of the states lies in shells that aren't named, such as most elements' outer s, or in no orbital, as between the atoms. Most metals' empty p shells aren't projected on, so their neighbours' counts and shares take in part of that weight.", "The empty d shell of Ba is projected on for the shares, and not for the counts.", "The d shell of Ba is wide enough to take in part of the neighbours' states, so its weight at the Fermi level can be too high.", "These states are calculated without spin–orbit coupling, which would split Ba 5p and Pt 5d."], "structure": {"cell": {"a": 7.94, "b": 8.761, "c": 14.169, "beta": 123.72}, "sites": [["Ba", "4e", 0.1169, 0.1828, 0.4375], ["Ba", "4e", 0.2602, 0.6868, 0.4357], ["Ba", "4e", 0.3839, 0.0383, 0.2513], ["Pd", "2a", 0, 0, 0], ["Pt", "2d", 0.5, 0, 0.5], ["Ag", "4e", 0.2026, 0.1039, 0.7495]], "relaxed_in": "r²SCAN", "starting_structure": "a calculated one from the Alexandria database"}, "values": {"filled_shells": {"Ba 5p": {"electrons_per_atom": 6.0, "centre_eV": -14.28, "lower_mark_eV": -14.5, "upper_mark_eV": -14.1}, "Pd 4d": {"electrons_per_atom": 9.7, "centre_eV": -2.87, "lower_mark_eV": -3.1, "upper_mark_eV": -2.6}, "Pt 5d": {"electrons_per_atom": 9.5, "centre_eV": -3.05, "lower_mark_eV": -3.2, "upper_mark_eV": -2.7}, "Ag 4d": {"electrons_per_atom": 9.9, "centre_eV": -4.78, "lower_mark_eV": -4.8, "upper_mark_eV": -4.7}}, "states_at_the_fermi_level_per_eV_per_atom": 0.61, "mean_states_per_eV_per_atom_in_ranges_from_the_fermi_level": {"−1.5 to 0 eV": 0.4, "−0.3 to 0 eV": 0.66, "0 to 0.3 eV": 0.59, "0 to 1.5 eV": 1.2}, "shares_at_the_fermi_level_percent": {"Ba 5d": 64, "Pt 5d": 1, "Pd 4d": 1, "Ag 4d": 1, "the rest": 33}, "states_at_the_fermi_level_per_eV_per_atom_of_its_element": {"Ba 5d": 0.66, "Pd 4d": 0.049, "Pt 5d": 0.059, "Ag 4d": 0.016}}, "ground_state": {"method": "r²SCAN", "program": "our DFT code", "energy_above_hull_meV_per_atom": 32, "magnetic_order": "none"}, "notes_on_the_results": {"notes": ["Within 1.5 eV of the Fermi level the density of states, per eV and atom and averaged over about 0.1 eV, is highest (1.81) at +1.20 eV. Unaveraged, it is under 0.002, as in a gap or a very light band, from about −1.32 to −1.02 eV."]}, "run_times": {"this_property": ["Our DFT code, r²SCAN single point with density of states, 2 runs (20 atoms, 60 k-points, 432-point k-mesh for the density of states): 3.9 to 4.7 min each on 16 vCPUs (Intel Xeon).", "Of these, the runs added for the analysis of the shells (methods run: r²SCAN) used 63 vCPU-minutes.", "Of these, the runs added for the analysis of the Fermi level (methods run: r²SCAN) used 75 vCPU-minutes.", "A calculation may also rest on runs that weren't added for it."]}}